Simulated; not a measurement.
{"formula": "RbCrAs2O7", "space_group": "P-1", "property": "magnetic ground state among collinear orders", "method": {"name": "r²SCAN+U (U = 1 eV on Cr)", "program": "dft", "known_error": "On oxides and halides with a U in our tests, it told rightly whether a magnet has a net moment or is an antiferromagnet in 158 of 184, missed measured ordered moments by 0.3 μB on average, and gave an order to 10 of 11 that really have none. Its competing phases and elements may have used any of our builds. Put on one zero, their energies agreed within 0.13 meV per atom in nine of ten, but about one magnetic run in fifty ended in another state."}, "notes": ["The moments are spins alone, and a site's is that within a sphere whose radius is about 0.4 of its atom's shortest bond.", "In our tests on oxides, the gap in r²SCAN with a U missed measured ones by 0.5 eV on average, and was about as often too wide as too narrow."], "caution": "Some of these results are doubtful; see the notes after them.", "structure": {"cell": {"a": 6.376, "b": 6.478, "c": 8.287, "alpha": 96.21, "beta": 103.9, "gamma": 103.54}, "sites": [["Rb", "1a", 0, 0, 0], ["Rb", "1b", 0, 0, 0.5], ["Cr", "2i", 0.3771, 0.6874, 0.2276], ["As", "2i", 0.1754, 0.4686, 0.8116], ["As", "2i", 0.4896, 0.2461, 0.3345], ["O", "2i", 0.0879, 0.6829, 0.2767], ["O", "2i", 0.2165, 0.648, 0.983], ["O", "2i", 0.2298, 0.6228, 0.6536], ["O", "2i", 0.3216, 0.3747, 0.2213], ["O", "2i", 0.3302, 0.2917, 0.8231], ["O", "2i", 0.4298, 1.0015, 0.222], ["O", "2i", 0.458, 0.2482, 0.5286]], "relaxed_in": "r²SCAN+U (U = 1 eV on Cr)", "starting_structure": "a guess, made by putting other elements into another crystal's structure, and relaxing or resizing it with learned potentials"}, "values": {"magnetic_order": "antiferromagnetic", "kind_of_order_is_decided_in_this_method": true, "net_moment_μB_per_formula_unit": 0.0, "site_moments_μB": {"Cr": [2.43, -2.43]}, "list_of_orders": [{"order": "the ground state's order (spins opposed in all of the Cr–Cr pairs at 5.02 Å, all at 5.38 Å and all at 5.43 Å)", "energy_meV_per_magnetic_atom": -0.8}, {"order": "spins opposed in none of the Cr–Cr pairs at 5.02 Å, all at 5.38 Å and all at 5.43 Å", "energy_meV_per_magnetic_atom": -0.5}, {"order": "spins opposed in all of the Cr–Cr pairs at 5.02 Å, none at 5.38 Å and none at 5.43 Å", "energy_meV_per_magnetic_atom": -0.3}, {"order": "spins opposed in all of the Cr–Cr pairs at 5.02 Å, none at 5.38 Å and all at 5.43 Å", "energy_meV_per_magnetic_atom": -0.2}, {"order": "parallel spins", "energy_meV_per_magnetic_atom": 0}]}, "ground_state": {"method": "r²SCAN+U", "program": "dft", "energy_above_hull_meV_per_atom": 0}, "notes_on_the_results": {"notes": ["By their coarse meshes of k-points, the list's energies can be several meV off.", "The lowest orders that were compared lie within 1 meV per magnetic atom of each other, so in this method the crystal would order only below about 10 K, if at all, unless other pairs of spins couple more strongly.", "Spins are opposed in all of the Cr–Cr pairs at 5.02 Å and in all at 5.20 Å. The spins form alternating (001) layers, 3.6 to 4.3 Å apart.", "This is the lowest state found from 18 collinear starts. The list's distances and energies, per Cr, are from rougher runs with fewer k-points, on the structure relaxed from parallel spins. With the full k-points, and relaxed only where that promised a gain, this state lies 0.8 meV per Cr below parallel spins. Relaxing this order promised next to no gain, so its structure is the one to which the parallel start relaxed. The list leaves out further states, from +0.1 up."]}}